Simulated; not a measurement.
{"material": "amorphous SiO₂/largely crystalline HfO₂ with an oxide layer of 75% Dy and 25% Ce", "family": "dipole layers between amorphous silica and largely crystalline hafnia", "design": {"dopant": "Ce", "codopant": "Dy", "share": 75}, "added_cations_1e14_per_cm2": {"Ce": 1.81, "Dy": 5.44}, "method": "Learned potentials made this structure. NEP89 quenched the two films, and PET-MAD relaxed them, and then, with every mass set to 25 u, melted the middle of the stack at 5000 K, held it at 3200 K for 4.5 ps, cooled it to 1400 K in 9 ps and then to 100 K, and relaxed it. r²SCAN in our DFT code at 500 eV (PAW, Γ point, dipole correction) then relaxed it for up to 12 steps, towards 0.12 eV/Å. Atoms tagged 0 stayed where the potentials put them, and those tagged 2 moved as one body. The undoped stacks' and crystalline oxides' values were calculated beforehand in our DFT code, with the same PAW files. A threshold shift is the vacuum step of a blank, which is the same stack with a layer of HfO₂, less this stack's. The learned potential is poor for open 4f shells, so it melted Y in place of Dy, and only the DFT relaxation tells the two apart. There Dy is trivalent, with its 4f electrons held in the core, so their levels are left out of the gap.", "check_against_measurements": "This method missed its check: for six elements, differences between mean shifts were 0.32 V off, where 0.25 was allowed and predicting no change gives 0.44. That supports a large change's direction, and not its size. The other quantities are unchecked. No measured shift was compared for Ce. Measured with Dy alone, in other stacks: about −0.25 V from a 1 nm cap, of which an unknown share reached the interface (Van Elshocht et al., Journal of Vacuum Science and Technology B 27, 209, 2009).", "limits": "There is no silicon channel, gate metal or fixed charge, and the layer was put at the interface by hand. The potentials have no explicit long-range electrostatics. PET-MAD's energies favour large dipoles more than r²SCAN's do, so it probably exaggerates differences between layers. The slab's free faces can set its gap. The melt's height is fixed by an assumed volume for each oxide, which the added thickness mostly repeats.", "note": "This is one small glass. Its step scatters from glass to glass by 0.6 to 1.2 V, depending on the layer, so only the mean of many is a prediction. A state's shares are as our DFT code divides it among the atoms, and another division would give other shares.", "caution": "Some of these results are doubtful; see the notes after them.", "zero_of_the_shifts": "The blank only adds HfO₂ to HfO₂, which should shift nothing, yet its vacuum step lies 0.26 ± 0.05 V from that of the stack with no layer, for an unknown cause. So the zero of these shifts is unsure by about that much, and those from the blank were mostly more negative than the measured ones.", "threshold_shift_of_all_cells_V": {"mean": -0.515, "standard_error": 0.065, "cells": 123, "mean_from_the_stack_with_no_layer": -0.246}, "r2SCAN": {"vacuum_step_hafnia_less_silica_eV": -1.14, "slab_gap_eV": 1.977, "highest_filled_state_shares": {"Si": 0.0, "O": 0.94, "Hf": 0.05, "Dy": 0.0, "Ce": 0.01}, "lowest_empty_state_shares": {"Si": 0.0, "O": 0.04, "Hf": 0.0, "Dy": 0.0, "Ce": 0.96}, "threshold_shift_V": -0.461, "largest_force_left_eV_per_angstrom": 0.106, "dopants": {"Ce": {"effective_coordination_number": 5.04, "oxygen_bond_angstrom": 2.202, "share_of_its_oxygens_on_Si": 0.33, "share_of_its_oxygens_on_Hf": 0.67}, "Dy": {"effective_coordination_number": 5.23, "oxygen_bond_angstrom": 2.263, "share_of_its_oxygens_on_Si": 0.6, "share_of_its_oxygens_on_Hf": 0.56}}, "Si_O_Si_bridges": 39, "oxygens_on_one_Si": 18, "O_O_bonds": 0}, "structure_from_the_learned_potentials": {"cell_angstrom": [10.5, 10.5, 29.0], "elements": "Si Si Si Si O Si O O O O O O O O Si O Si O O O O Si Si O Si O Si Si O Si O Si O O Si O O Si Si O Si O O O Si O Si O O O O O O O O Si O O O Si O O O O O O Si O O O Si O O O O Hf Hf Hf O O Hf O Hf O Hf O O Hf O O Hf Hf O O Hf Hf O O Hf Hf O O O O Hf O O Hf O Hf O O Hf O O O O O O O Hf O O O O Hf Hf O O O O O Hf Hf O O O O O O O O Hf Hf O O O Dy O Dy Dy Ce O O O O O O Dy Dy Ce Dy O O O", "tags": "101101010100101010011001100100000010100100011100110111110010110101011110122222222111122111122121111111221112212121212212111211212211122212122222111111111111111111111", "positions_angstrom": [[7.52, 9.11, 15.437], [0.029, 0.477, 6.097], [4.016, 0.809, 11.106], [1.291, 1.811, 12.207], [0.359, 4.674, 5.458], [9.711, 3.556, 10.748], [9.82, 3.483, 7.48], [8.54, 7.549, 11.561], [0.684, 6.24, 7.668], [4.357, 9.876, 10.438], [0.181, 1.954, 5.446], [3.672, 9.9, 7.749], [0.241, 7.044, 9.972], [10.15, 7.222, 5.469], [3.396, 2.716, 9.016], [7.643, 7.976, 5.547], [10.427, 5.808, 8.999], [6.54, 6.491, 7.345], [8.519, 3.264, 5.177], [2.404, 0.929, 11.373], [8.836, 9.784, 9.979], [5.299, 6.483, 8.357], [2.772, 0.63, 7.148], [2.882, 3.855, 10.073], [9.195, 9.038, 11.422], [7.267, 3.893, 7.399], [9.726, 9.904, 8.618], [2.731, 4.39, 11.651], [4.418, 3.445, 7.848], [9.18, 8.419, 5.974], [9.658, 9.838, 5.298], [4.358, 3.107, 6.278], [4.987, 6.878, 5.266], [2.139, 1.494, 8.376], [2.449, 0.848, 16.872], [1.559, 10.446, 6.306], [9.491, 5.372, 14.188], [0.732, 6.16, 6.038], [6.57, 6.749, 5.757], [5.138, 8.04, 8.844], [3.713, 6.039, 5.929], [9.44, 8.628, 7.593], [3.912, 6.239, 7.533], [4.408, 1.822, 9.886], [3.93, 9.037, 9.136], [8.747, 10.11, 15.538], [8.556, 4.02, 8.354], [9.779, 0.637, 7.542], [4.946, 1.012, 12.383], [4.184, 6.134, 14.759], [2.232, 6.563, 5.536], [10.487, 2.253, 11.268], [5.763, 5.689, 9.684], [9.095, 8.57, 18.854], [8.467, 3.177, 9.727], [4.846, 4.934, 13.853], [7.074, 5.351, 5.106], [8.817, 5.601, 8.677], [0.829, 5.203, 16.151], [9.993, 3.36, 5.869], [0.268, 4.446, 9.819], [0.399, 8.803, 11.557], [3.708, 4.437, 5.581], [0.736, 9.637, 9.125], [3.584, 1.677, 6.189], [2.005, 3.229, 12.535], [7.146, 3.866, 5.775], [1.9, 5.733, 11.833], [2.661, 8.162, 9.748], [6.391, 5.369, 13.38], [1.128, 8.416, 10.096], [5.812, 2.971, 5.544], [4.016, 8.053, 19.602], [0.752, 6.698, 23.841], [7.756, 6.698, 23.834], [4.255, 0.079, 22.363], [6.004, 2.744, 23.464], [7.755, 0.081, 22.365], [6.005, 4.214, 22.071], [9.507, 6.743, 21.878], [9.504, 2.743, 23.47], [5.931, 0.708, 18.109], [9.618, 6.334, 15.926], [9.5, 5.85, 18.082], [7.722, 9.979, 18.434], [6.006, 6.742, 21.878], [9.506, 4.214, 22.08], [4.615, 9.48, 18.327], [6.129, 3.255, 17.867], [4.27, 5.608, 20.295], [5.818, 6.841, 19.808], [7.755, 5.329, 22.361], [7.751, 3.891, 23.891], [0.758, 5.56, 20.203], [0.755, 5.331, 22.366], [9.514, 1.864, 19.743], [5.062, 3.714, 14.927], [6.439, 9.353, 14.272], [5.461, 2.271, 16.286], [2.519, 1.532, 19.771], [2.631, 10.363, 18.259], [0.989, 8.052, 19.6], [2.502, 1.495, 21.881], [2.504, 9.467, 22.08], [0.448, 9.504, 18.248], [0.706, 0.281, 20.149], [6.211, 6.029, 18.038], [0.753, 0.081, 22.367], [6.007, 1.491, 21.881], [7.752, 4.487, 18.308], [2.501, 6.745, 21.883], [0.807, 1.026, 13.483], [4.255, 5.33, 22.362], [4.177, 4.581, 12.416], [4.256, 6.696, 23.836], [4.068, 2.787, 19.723], [9.504, 9.466, 22.075], [4.256, 3.889, 23.889], [0.863, 2.821, 19.89], [6.006, 9.463, 22.074], [5.86, 1.98, 19.756], [4.311, 0.28, 20.191], [7.675, 3.017, 19.895], [0.754, 1.449, 23.841], [9.487, 0.513, 18.183], [9.705, 6.891, 19.776], [2.505, 2.743, 23.467], [6.339, 8.723, 19.3], [7.753, 9.14, 23.891], [0.752, 9.141, 23.892], [0.591, 7.556, 14.376], [3.89, 0.945, 16.173], [2.556, 6.71, 19.784], [2.504, 7.994, 23.468], [4.255, 9.138, 23.89], [0.755, 3.891, 23.894], [4.068, 8.151, 16.864], [7.755, 1.448, 23.84], [7.776, 5.851, 20.123], [4.254, 1.447, 23.836], [2.505, 4.216, 22.078], [9.504, 1.494, 21.884], [6.005, 7.992, 23.464], [9.504, 7.992, 23.464], [7.954, 4.908, 16.27], [9.455, 3.247, 18.151], [9.049, 4.684, 11.724], [5.823, 6.937, 16.135], [0.424, 8.01, 16.886], [2.275, 6.929, 16.015], [0.033, 6.408, 12.569], [6.953, 0.709, 13.184], [7.752, 0.448, 20.2], [2.128, 2.234, 17.651], [6.998, 1.869, 15.22], [1.196, 0.056, 16.27], [8.884, 9.936, 12.694], [7.988, 7.542, 15.419], [7.16, 5.831, 11.27], [0.089, 9.796, 14.453], [0.917, 4.214, 18.083], [7.899, 3.914, 14.275], [6.637, 9.081, 16.837], [2.497, 5.858, 18.003], [7.767, 2.425, 12.677]]}, "structure_after_r2SCAN": {"cell_angstrom": [10.5, 10.5, 29.0], "elements": "Si Si Si Si O Si O O O O O O O O Si O Si O O O O Si Si O Si O Si Si O Si O Si O O Si O O Si Si O Si O O O Si O Si O O O O O O O O Si O O O Si O O O O O O Si O O O Si O O O O Hf Hf Hf O O Hf O Hf O Hf O O Hf O O Hf Hf O O Hf Hf O O Hf Hf O O O O Hf O O Hf O Hf O O Hf O O O O O O O Hf O O O O Hf Hf O O O O O Hf Hf O O O O O O O O Hf Hf O O O Dy O Dy Dy Ce O O O O O O Dy Dy Ce Dy O O O", "tags": "101101010100101010011001100100000010100100011100110111110010110101011110122222222111122111122121111111221112212121212212111211212211122212122222111111111111111111111", "positions_angstrom": [[7.57, 9.348, 15.28], [0.029, 0.477, 6.097], [3.992, 0.819, 11.058], [1.342, 1.839, 12.194], [0.359, 4.674, 5.458], [9.727, 3.607, 10.737], [9.82, 3.483, 7.48], [8.589, 7.685, 11.557], [0.684, 6.24, 7.668], [4.352, 9.866, 10.443], [0.181, 1.954, 5.446], [3.672, 9.9, 7.749], [0.25, 7.053, 9.962], [10.15, 7.222, 5.469], [3.402, 2.702, 8.996], [7.643, 7.976, 5.547], [10.434, 5.808, 8.994], [6.54, 6.491, 7.345], [8.519, 3.264, 5.177], [2.378, 0.959, 11.268], [8.882, 9.881, 10.007], [5.299, 6.483, 8.357], [2.772, 0.63, 7.148], [2.901, 3.836, 10.049], [9.273, 9.158, 11.467], [7.267, 3.893, 7.399], [9.726, 9.904, 8.618], [2.792, 4.396, 11.614], [4.418, 3.445, 7.848], [9.18, 8.419, 5.974], [9.658, 9.838, 5.298], [4.358, 3.107, 6.278], [4.987, 6.878, 5.266], [2.139, 1.494, 8.376], [2.693, 1.22, 16.628], [1.559, 10.446, 6.306], [9.626, 5.409, 14.06], [0.732, 6.16, 6.038], [6.57, 6.749, 5.757], [5.159, 8.047, 8.835], [3.713, 6.039, 5.929], [9.44, 8.628, 7.593], [3.912, 6.239, 7.533], [4.431, 1.789, 9.822], [3.943, 9.034, 9.128], [8.77, 10.277, 15.814], [8.556, 4.02, 8.354], [9.779, 0.637, 7.542], [4.894, 1.083, 12.337], [4.261, 6.29, 14.574], [2.232, 6.563, 5.536], [10.489, 2.339, 11.349], [5.751, 5.672, 9.66], [9.371, 8.936, 18.59], [8.501, 3.175, 9.722], [4.955, 5.121, 13.684], [7.074, 5.351, 5.106], [8.817, 5.601, 8.677], [0.989, 5.517, 15.934], [9.993, 3.36, 5.869], [0.301, 4.442, 9.778], [0.456, 8.858, 11.504], [3.708, 4.437, 5.581], [0.752, 9.619, 9.059], [3.584, 1.677, 6.189], [2.119, 3.225, 12.523], [7.146, 3.866, 5.775], [1.954, 5.734, 11.781], [2.675, 8.147, 9.716], [6.456, 5.674, 13.203], [1.147, 8.428, 10.053], [5.812, 2.971, 5.544], [4.257, 8.388, 19.271], [1.007, 7.07, 23.57], [8.01, 7.069, 23.563], [4.51, 0.45, 22.092], [6.259, 3.115, 23.193], [8.01, 0.452, 22.094], [6.26, 4.586, 21.8], [9.762, 7.114, 21.607], [9.759, 3.114, 23.199], [6.166, 0.996, 17.739], [9.748, 6.572, 15.646], [9.68, 6.227, 17.789], [7.992, 10.29, 18.059], [6.261, 7.113, 21.607], [9.76, 4.586, 21.808], [4.879, 9.712, 17.92], [6.391, 3.524, 17.623], [4.51, 5.985, 20.043], [6.057, 7.245, 19.573], [8.01, 5.7, 22.09], [8.006, 4.262, 23.62], [0.994, 5.895, 19.92], [1.01, 5.702, 22.095], [9.699, 2.249, 19.486], [5.386, 3.962, 14.762], [6.557, 9.76, 14.119], [5.734, 2.441, 16.108], [2.839, 1.881, 19.511], [2.943, 10.714, 17.976], [1.242, 8.374, 19.318], [2.756, 1.866, 21.61], [2.758, 9.838, 21.809], [0.724, 9.93, 18.077], [1.027, 0.604, 19.899], [6.359, 6.315, 17.865], [1.008, 0.452, 22.095], [6.261, 1.863, 21.61], [7.93, 4.848, 18.108], [2.756, 7.117, 21.612], [0.907, 1.014, 13.454], [4.51, 5.701, 22.091], [4.262, 4.628, 12.316], [4.511, 7.067, 23.565], [4.366, 3.143, 19.505], [9.759, 9.837, 21.804], [4.51, 4.26, 23.618], [1.096, 3.139, 19.591], [6.26, 9.835, 21.803], [6.121, 2.257, 19.486], [4.586, 0.648, 19.932], [7.892, 3.395, 19.69], [1.009, 1.82, 23.57], [9.752, 0.906, 17.981], [9.954, 7.241, 19.495], [2.759, 3.114, 23.195], [6.605, 9.098, 19.046], [8.008, 9.511, 23.62], [1.006, 9.512, 23.621], [0.49, 7.698, 14.223], [4.094, 1.238, 15.837], [2.806, 7.037, 19.509], [2.758, 8.365, 23.197], [4.51, 9.509, 23.619], [1.01, 4.263, 23.623], [4.237, 8.359, 16.556], [8.01, 1.82, 23.569], [8.029, 6.219, 19.868], [4.509, 1.818, 23.564], [2.76, 4.587, 21.806], [9.759, 1.866, 21.613], [6.26, 8.363, 23.193], [9.758, 8.364, 23.193], [7.942, 5.324, 16.043], [9.631, 3.625, 17.896], [9.1, 4.823, 11.625], [6.044, 6.995, 15.883], [0.76, 8.521, 16.575], [2.46, 7.208, 15.797], [0.088, 6.487, 12.435], [6.991, 0.997, 12.89], [7.978, 0.81, 19.862], [2.499, 2.627, 17.416], [7.251, 2.075, 14.981], [1.333, 0.541, 16.143], [8.973, 10.09, 12.72], [8.11, 7.824, 15.077], [7.239, 5.973, 11.14], [0.137, 9.917, 14.609], [1.138, 4.525, 17.837], [7.894, 4.134, 14.118], [6.664, 9.17, 16.639], [2.715, 6.16, 17.74], [7.562, 2.805, 12.383]]}, "notes_on_the_results": {"known_limit": "Where our DFT code holds a lanthanide's 4f shell in the core, it uses pslibrary's PAW files with an added f projector. That projector was set by agreement with VASP, so a repeat in VASP isn't wholly independent. "}, "run_times": ["melt and quench of 2 cells with the learned potential PET-MAD, 64 runs (165 atoms): 2,135 to 6,013 s each on 4 vCPUs (AMD EPYC, Intel Xeon).", "r²SCAN relaxation in our DFT code, 128 runs (165 atoms): 300 to 4,334 s each on 16 vCPUs (AMD EPYC, Intel Xeon).", "HSE06 single point in our DFT code, 4 runs (165 atoms): 596 to 1,143 s each on 16 vCPUs (AMD EPYC, Intel Xeon)."]}